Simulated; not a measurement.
{"formula": "TiO2", "space_group": "C2/m", "property": "effective masses", "method": {"name": "r²SCAN without spin–orbit coupling or phonons, as the bare bands' conductivity masses, averaged over each edge's carriers at 300 K", "program": "The DFT code and BoltzTraP2 26.3.1", "known_error": "In our tests against HSE06 with spin–orbit coupling, r²SCAN's mean masses were 8% off for the electrons of 12 semiconductors and 13% off for the holes of nine, which were mostly too light."}, "notes": ["A carrier's mass is the harmonic mean over directions.", "The distance to the next band is the least at one k-point, among the states within 0.1 eV of the edge.", "Coordinates of k are in the reciprocal axes of the conventional cell.", "The remaining notes are on the crystal's structure and ground state.", "A crystal with this formula and space group has been made, but this one began from another, predicted structure, and needn't have the same arrangement of atoms.", "The gap in r²SCAN is typically 20 to 30% too narrow, by our tests."], "structure": {"cell": {"a": 14.162, "b": 2.963, "c": 4.703, "beta": 91.51}, "sites": [["Ti", "2a", 0, 0, 0], ["Ti", "4i", 0.3418, 0, 0.484], ["O", "4i", 0.0981, 0, 0.3046], ["O", "4i", 0.2246, 0, 0.7008], ["O", "4i", 0.4367, 0, 0.1878]], "relaxed_in": "r²SCAN", "starting_structure": "a calculated one from the Materials Project"}, "values": {"electron_mass_mₑ": 2.0, "electron_masses_by_direction_mₑ": {"along b": 0.98, "at 11° from a": 2.6, "at 11° from the normal to the ab plane": 9.9}, "electron_density_of_states_mass_mₑ": 2.5, "effective_density_of_conduction_states_at_300_K_per_cm3": 1e+20, "conduction_bottom_at": "Γ", "distance_to_the_next_conduction_band_eV": 0.2, "hole_mass_mₑ": 1.5, "hole_masses_by_direction_mₑ": {"at 34° from [101]": 0.92, "at 20° from [10−1]": 2.2, "along b": 2.2}, "hole_density_of_states_mass_mₑ": 2.4, "effective_density_of_valence_states_at_300_K_per_cm3": 9.5e+19, "valence_top_at": "near k = (0.47, 0, −0.05)", "distance_to_the_next_valence_band_eV": 0.21}, "measured": ["Measured on TiO2 (anatase, I41/amd): electron mass 1 m_e (smallest effective mass, slightly oxygen-deficient).", "Measured on TiO2 (anatase, I41/amd): electron mass 1 m_e (single crystal).", "Measured on TiO2 (anatase, I41/amd): hole mass 0.8 m_e.", "Measured on TiO2 (anatase, I41/amd): hole mass 0.8 m_e (298 K)."], "ground_state": {"method": "r²SCAN", "program": "dft", "energy_above_hull_meV_per_atom": 48, "magnetic_order": "none"}, "notes_on_the_results": {"notes": ["The remaining notes are on the crystal's structure and ground state.", "The crystal lies 48 meV per atom above another structure of this formula, a measured one (COD 7206075) in space group I4_1/amd.", "Another structure of this formula, a measured one (COD 9001681) in space group P4_2/mnm, lies 34 meV per atom below the crystal."]}, "run_times": {"this_property": ["r²SCAN single point with band energies (9 atoms, 135 k-points, bands at 152 k-points): 11 s on 4 vCPUs (AMD EPYC).", "r²SCAN single point with band energies, 4 runs (9 atoms, 135 k-points): from 5 s (bands at 282 k-points) to 6 s (bands at 320 k-points) on 16 vCPUs (AMD EPYC), summing to 22 s.", "BoltzTraP2, band interpolation and Boltzmann transport (9 atoms, 7 bands, 660 irreducible k-points): 18 s on 4 vCPUs (AMD EPYC).", "Together these used 7.8 vCPU-minutes."]}}